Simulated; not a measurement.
{"formula": "K2ReH9", "space_group": "P-62m", "property": "relaxed structure and ground state", "method": {"name": "LDA", "program": "dft", "in_general": "The crystal is relaxed with density functional theory in a plane-wave PAW code, using LDA, the local density approximation, with spin. DFT starts from a learned potential's guess (PET-MAD or PET-OMat) where that lies near the starting structure, and from the starting structure too where the guess goes far. A few collinear magnetic orders are tried wherever a moment survives, and the relaxation keeps the starting symmetry unless such an order lowers it. All this is at 0 K, for perfectly ordered crystals, without zero-point energy, spin–orbit coupling, a Hubbard U or long-range dispersion forces.", "caveats": ["Its PAW files were made for PBE, and in tests two programs' LDA formation energies typically differed by 0.01 eV per atom, and by 0.02 in oxides."]}, "structure": {"cell": {"a": 9.248, "c": 5.351}, "sites": [["K", "3f", 0.4083, 0, 0], ["K", "3g", 0.7369, 0, 0.5], ["Re", "1a", 0, 0, 0], ["Re", "2d", "1/3", "2/3", 0.5], ["H", "3f", 0.8187, 0, 0], ["H", "6i", 0.1307, 0, 0.2217], ["H", "6k", 0.1356, 0.5086, 0.5], ["H", "12l", 0.2226, 0.6948, 0.2703]], "relaxed_in": "LDA", "starting_structure": "a measured one from the Crystallography Open Database", "before_relaxation": {"space_group": "P-62m", "cell": {"a": 9.599, "c": 5.549}, "sites": [["K", "3f", 0.4124, 0, 0], ["K", "3g", 0.7373, 0, 0.5], ["Re", "1a", 0, 0, 0], ["Re", "2d", "1/3", "2/3", 0.5], ["H", "3f", 0.825, 0, 0], ["H", "6i", 0.1288, 0, 0.2077], ["H", "6k", 0.1442, 0.5127, 0.5], ["H", "12l", 0.2238, 0.6916, 0.2805]]}}, "values": {"volume_Å3_per_atom": 11.01, "density_g_per_cm3": 3.44, "formation_energy_eV_per_atom": -0.421, "band_gap_eV": 4.82, "least_direct_gap_eV": 4.97, "magnetic_order": "none"}, "measured": ["Measured at an unlisted temperature: a = 9.599 Å and c = 5.549 Å (Bronger et al., Zeitschrift für anorganische und allgemeine Chemie 625, 1143, 1999; COD 1520899). The relaxed volume is 10.5% smaller. In the measured cell, the relaxed fractional coordinates put every atom within 0.08 Å of its measured place."], "notes_on_the_results": {"notes": ["Relaxed K₂ReH₉: space group P-62m, 36 atoms in the primitive cell, 11.01 Å³ per atom, 3.44 g/cm³", "Neighbours: K1 has 14 H at 2.81 to 2.90 Å. K2 has 10 H (4 at 2.58, 4 at 2.59 and 2 at 2.78 Å). Re1 and Re2 have 9 H at 1.68 to 1.70 Å [ReH₉ tricapped trigonal prism]. H1 has 1 Re at 1.68 Å and 2 K at 2.78 Å. H2 and H4 have 1 Re at 1.69 to 1.70 Å and 3 K at 2.58 to 2.86 Å. H3 has 1 Re at 1.68 Å and 3 K (2 at 2.90 and 1 at 2.95 Å). The shortest K–Re distance is 3.45 Å.", "Formation energy: −0.421 eV per atom, from bcc K (space group Im-3m), hcp Re (space group P6_3/mmc) and H₂ molecules.", "Magnetism: no moments survive from a start with parallel spins.", "Band gap (LDA): 4.82 eV, indirect, from H to K. The least direct gap is 4.97 eV, at H."]}, "run_times": {"this_calculation": ["The learned potential PET-MAD, first guess at the structure, which DFT may not use (36 atoms): 11 s on 4 vCPUs (AMD EPYC).", "LDA single point, 2 runs (36 atoms): 20 s (112 k-points) and 23 s (45 k-points, spin-polarised) on 4 vCPUs (AMD EPYC).", "LDA relaxation (36 atoms, 45 k-points, 6 steps): 6 s on 16 vCPUs (AMD EPYC).", "LDA single point with band energies, 2 runs (36 atoms, 45 k-points): 13 s (bands at 24 k-points) and 14 s (bands at 46 k-points) on 16 vCPUs (Intel Xeon).", "Together these used 12 vCPU-minutes."]}}